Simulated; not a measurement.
{"title": "CF₂ inserting into the Si–Si back bond of (*Si)₃SiH, on Si(111), with one H on each top Si atom", "sort": "insertion into a back bond", "process": "chemical etching, by neutral molecules or atoms in a vacuum, with no ions, light or solvent", "equation": "(*Si)₃SiH + CF₂(g) → (*Si)₂SiH–CF₂–*Si", "notation": "A star marks an atom that is bound to the rest of the solid, a dot a dangling bond, and (g) one molecule or atom in the gas.", "surface": "Si(111), with one H on each top Si atom.", "molecules": ["CF₂, difluorocarbene"], "series": [{"series": "An insertion into one of a surface atom's bonds (the surface: Si(111), with one H on each top Si atom; the site: 1; the bond: to *Si (a back bond); the atom's end groups: H; the atom's bonds to the solid: 3)", "what_changes": "the etchant", "here": "CF₂"}, {"series": "An insertion into one of a surface atom's bonds (the etchant: CF₂; the atom's end groups: H; the atom's bonds to the solid: 3; the kind of bond: one to the solid)", "what_changes": "the surface and its site, and where an atom has unlike bonds the one that breaks", "here": "Si(111), with one H on each top Si atom; site 1; (*Si)₃SiH; bond to *Si (a back bond)"}], "method": {"slab": "The slab was cut from the bulk crystal, with 3 bilayers and an H-capped back. The lowest bilayer and its H are held. For this record DFT relaxed all but the 27 held atoms of the slab's 72 (Si₅₄H₁₈), in a periodic cell of 11.53 by 11.53 Å at 120° (1.15 nm²) that is 25 Å high.", "dft": "Plane-wave PAW DFT, with a cutoff of 570 eV (around which the plane waves fade out), a 2×2 mesh of k-points shifted from Γ by 0.5 and 0.5 of a step, Gaussian smearing of 0.01 eV and a dipole correction. Each gas is one molecule in a box, at the same cutoff. Structures were converged on r²SCAN+rVV10's own forces, to 0.03 eV/Å unless a doubt says otherwise, by our optimiser, in which a learned potential only chooses the next point. Each energy is then a single point with a search for lower electronic states, magnetic ones included. The values in HSE06-D3(BJ), rev-vdW-DF2, RPBE and ωB97M-V are such single points on r²SCAN+rVV10's structures, and not those methods' own minima or saddles. RPBE has no dispersion term, so can put a state that dispersion binds, as it does a large adsorbed molecule, far too high.", "search": "Paths were searched with the potential PET-MAD (PET-MAD-S 1.6, learned from r²SCAN without spin), with D3(BJ) added. From 3 choices of reacting atoms it relaxed 98 poses with the bonds half made, tried to climb from 4 of them to saddles, and drove the bonds from 10 other starts, and found 10 paths, repeats included. 3 of the lowest paths were then tried in DFT. The record gives one that runs downhill from the gas if there is one, and otherwise the lowest, preferring those without side reactions. Each saddle has a negative curvature in DFT, and was followed down on both sides. A lower path, or another reaction altogether, may exist. Any barrier between the gas and the path's start wasn't searched for in DFT. Beside those counts, a second search from 24 new starts, with another learned potential, offered DFT one further path. The lowest product was also sought by a second search, from new starts.", "clusters": "A value “on a cluster” is the slab's in ωB97M-V, plus the named method's less ωB97M-V's on CH16F2Si7, which is cut from each structure around the reacting atoms, with H on its 13 cut bonds. A gas is its own cluster. Those runs are the DFT code's, all-electron and scalar-relativistic, with the functionals in x2c-TZVPPall with added diffuse functions, and with no counterpoise correction. CCSD(T) is on restricted Hartree–Fock orbitals, with a frozen core and frozen natural orbitals, in x2c-TZVPPall, and MP2 adds the step to x2c-QZVPPall with diffuse functions, without extrapolating. Whatever the cluster leaves out, such as most of a molecule's binding by dispersion, stays the hybrid's. As a test of the cut, the change from r²SCAN+rVV10 to ωB97M-V in the barrier differs by 0.08 eV between cluster and slab, or 18% of that value.", "zero_point_terms": "They are harmonic, from the vibrations of 13 atoms at and around the reacting bonds, with all the others held.", "warnings": "The optimiser's points go through the program's interface for dynamics, which can warn of a trajectory's energy whenever the search jumps to an unrelated structure. A real change of electronic state at a given structure shows against its single point, and is then listed as a doubt."}, "known_errors": ["Where 17 saddles from the same search were set against experiments, mostly for small molecules on silicon and metals, r²SCAN+rVV10's energy from the gas was off by 0.38 eV on average (70% of their mean size), and too low in 16. Against seven measured activation energies of eliminations from silanes, halodisilanes and germanes in the gas, r²SCAN+rVV10 with zero-point terms was off by 0.18 eV on average (8%), and missed our mark on the changes between like reactions (0.28 eV off, or about 100% of their mean size). On those molecules ωB97M-V (7%) and CCSD(T) (5%) met our marks.", "In a random 44 steps with a whole barrier, a harder search from another seed moved that by a mean 0.04 eV (3%), and lowered no highest saddle by over 0.05 eV, but in two it found only a barrier 0.3 or 0.5 eV (5 or 48%) higher. Of eight with a partial or stray path, it lowered one by 1.05 eV (75% of those barriers' mean). Of 11 with no barrier, it gave a saddle in one. ", "Energies are electronic ones, extrapolated to no smearing, with no zero-point, thermal or entropy terms and no spin–orbit coupling. They hold for this slab and coverage, and the slab's size wasn't varied for this case."], "reacting_bonds": {"mechanism_searched": "The bond parts, and CF₂ bridges its two atoms.", "site_and_mechanism": "directly", "bonds_to_form": ["Si46–C73", "Si45–C73"], "bonds_to_break": ["Si46–Si45"]}, "outcome": "One saddle was found on the path.", "values": [{"quantity": "barrier", "definition": "The energy of the saddle less that of the adsorbed complex. The path itself starts 0.38 eV above the latter, and no barrier between those two was calculated.", "eV": {"r²SCAN+rVV10": 0.44, "CCSD(T) on a cluster": 1.01, "HSE06-D3(BJ)": 0.65, "rev-vdW-DF2": 0.43, "RPBE": 0.8, "ωB97M-V": 0.95}, "agreement": "The slab's 4 methods with dispersion span 0.52 eV, or 118% of r²SCAN+rVV10's value.", "zero_point_term_to_add_eV": {"r²SCAN+rVV10": 0.05}}, {"quantity": "saddle's energy from the gas", "definition": "The energy of the saddle less that of the reactants apart. It's negative where the saddle lies below the gas's level.", "eV": {"r²SCAN+rVV10": 0.32, "CCSD(T) on a cluster": 0.89, "HSE06-D3(BJ)": 0.54, "rev-vdW-DF2": 0.32, "RPBE": 0.91, "ωB97M-V": 0.82}, "agreement": "The slab's 4 methods with dispersion agree on the sign, and span 0.50 eV, or 156% of r²SCAN+rVV10's value. RPBE, without dispersion, has the same sign as r²SCAN+rVV10.", "zero_point_term_to_add_eV": {"r²SCAN+rVV10": 0.07}}, {"quantity": "reverse barrier", "definition": "The energy of the saddle less that of the path's end.", "eV": {"r²SCAN+rVV10": 1.56, "CCSD(T) on a cluster": 1.89, "HSE06-D3(BJ)": 1.66, "rev-vdW-DF2": 1.44, "RPBE": 1.26, "ωB97M-V": 1.96}, "agreement": "The slab's 4 methods with dispersion span 0.52 eV, or 33% of r²SCAN+rVV10's value.", "zero_point_term_to_add_eV": {"r²SCAN+rVV10": -0.04}}, {"quantity": "largest rise", "definition": "Each method's own largest rise from one state to a later one, between the reactants and the products, among the states that it calculated. In r²SCAN+rVV10 it's from the adsorbed complex to the saddle.", "eV": {"r²SCAN+rVV10": 0.44, "CCSD(T) on a cluster": 1.01, "HSE06-D3(BJ)": 0.65, "rev-vdW-DF2": 0.43, "RPBE": 0.91, "ωB97M-V": 0.95}, "agreement": "The slab's 4 methods with dispersion span 0.52 eV, or 118% of r²SCAN+rVV10's value.", "zero_point_term_to_add_eV": {"r²SCAN+rVV10": 0.05}}, {"quantity": "adsorption energy", "definition": "The energy of the adsorbed complex less that of the reactants apart. It's negative where the gas binds, before it reacts. Only places near the reacting sites were searched.", "eV": {"r²SCAN+rVV10": -0.12, "CCSD(T) on a cluster": -0.11, "HSE06-D3(BJ)": -0.12, "rev-vdW-DF2": -0.11, "RPBE": 0.11, "ωB97M-V": -0.12}, "agreement": "The slab's 4 methods with dispersion agree on the sign, and span 0.01 eV, or 8% of r²SCAN+rVV10's value. RPBE, without dispersion, has the opposite sign to r²SCAN+rVV10.", "zero_point_term_to_add_eV": {"r²SCAN+rVV10": 0.01}}, {"quantity": "reaction energy", "definition": "The energy of the path's end less that of the reactants apart. It's negative where the step releases energy. The product is the minimum in which this path ends, and may not be the lowest.", "eV": {"r²SCAN+rVV10": -1.23, "CCSD(T) on a cluster": -0.99, "HSE06-D3(BJ)": -1.12, "rev-vdW-DF2": -1.13, "RPBE": -0.35, "ωB97M-V": -1.14}, "agreement": "The slab's 4 methods with dispersion agree on the sign, and span 0.11 eV, or 9% of r²SCAN+rVV10's value. RPBE, without dispersion, has the same sign as r²SCAN+rVV10.", "zero_point_term_to_add_eV": {"r²SCAN+rVV10": 0.11}}], "rate_constants": {"about": "log₁₀ of rates in s⁻¹ over one saddle at one site, by harmonic transition-state theory. Each takes its method's energies, and r²SCAN+rVV10's quantum vibrations of the atoms that the zero-point terms cover, with those under 50 cm⁻¹ raised to that. The spread is that of the methods with dispersion. It isn't the whole error, since tunnelling, other paths, anharmonic motion and the other atoms' entropy are left out. None is given where a barrier is too low for the theory, or from a molecule that the method binds by under 3kT. They haven't been checked against measurements, and aren't rates of growth or etching.", "tables": [{"of": "From the gas over the saddle. It's for a free site and an ideal gas at 1 Torr, and holds while adsorbed molecules mostly desorb again. None is given where they would mostly fill the site.", "rates": [{"celsius": 25, "log10_per_second": {"r²SCAN+rVV10": -5.9, "CCSD(T) on a cluster": -15.6, "HSE06-D3(BJ)": -9.6, "rev-vdW-DF2": -5.9, "RPBE": -15.9, "ωB97M-V": -14.4}, "spread_in_decades": 9.7}, {"celsius": 250, "log10_per_second": {"r²SCAN+rVV10": -3.0, "CCSD(T) on a cluster": -8.5, "HSE06-D3(BJ)": -5.1, "rev-vdW-DF2": -3.0, "RPBE": -8.7, "ωB97M-V": -7.8}, "spread_in_decades": 5.5}, {"celsius": 600, "log10_per_second": {"r²SCAN+rVV10": -1.3, "CCSD(T) on a cluster": -4.6, "HSE06-D3(BJ)": -2.5, "rev-vdW-DF2": -1.3, "RPBE": -4.7, "ωB97M-V": -4.2}, "spread_in_decades": 3.3}]}, {"of": "From the adsorbed complex over the saddle. The molecule can desorb instead, so this doesn't rank gases by how readily they react.", "rates": [{"celsius": 25, "log10_per_second": {"r²SCAN+rVV10": 2.4, "CCSD(T) on a cluster": -7.2, "HSE06-D3(BJ)": -1.2, "rev-vdW-DF2": 2.6, "RPBE": null, "ωB97M-V": -6.1}, "spread_in_decades": 9.8}]}, {"of": "Backwards from the path's end over the saddle.", "rates": [{"celsius": 25, "log10_per_second": {"r²SCAN+rVV10": -12.7, "CCSD(T) on a cluster": -18.3, "HSE06-D3(BJ)": -14.4, "rev-vdW-DF2": -10.8, "RPBE": -7.7, "ωB97M-V": -19.5}, "spread_in_decades": 8.7}, {"celsius": 250, "log10_per_second": {"r²SCAN+rVV10": -1.5, "CCSD(T) on a cluster": -4.7, "HSE06-D3(BJ)": -2.5, "rev-vdW-DF2": -0.4, "RPBE": 1.4, "ωB97M-V": -5.3}, "spread_in_decades": 4.9}, {"celsius": 600, "log10_per_second": {"r²SCAN+rVV10": 4.5, "CCSD(T) on a cluster": 2.6, "HSE06-D3(BJ)": 3.9, "rev-vdW-DF2": 5.2, "RPBE": 6.2, "ωB97M-V": 2.2}, "spread_in_decades": 3.0}]}]}, "notes": ["A separate search over sites and conformers found no product of this equation alone that lies more than 0.05 eV below this path's.", "HSE06-D3(BJ)'s values are less sure, since the program warned of the saddle (dispersion reference change)."], "states": {"about": "All of these are r²SCAN+rVV10's, unless a key names another method. An atom's number is its place in the cell, and a bonded neighbour is any atom within about 1.3 times the sum of the covalent radii, which at a saddle can be a mere contact. Energies count from the surface before the step, with any arriving gas far away. An imaginary wavenumber is from DFT's curvature along a direction that the optimiser's model gave, so its size is a lower limit. Stiff vibrations are the harmonic ones above 1300 cm⁻¹, of the atoms around the reacting bonds alone. Bader's charges are left out where their basins were doubtful, and on a slab with covalent bonds between like atoms, where their signs can mislead. Löwdin's are on another scale, and are too positive by the electrons that their orbitals miss, as their mean shows. A slab's gap and edges are those of the whole thin slab at its k-points, surface states and underside included, so they aren't the material's own. Those points omit Γ, so they can overstate even the slab's gap, and serve only to compare states. Where a molecule has no bound empty level, its LUMO is a state of its box. The dipole is the whole cell's, and is positive where its positive end is on top.", "in_order": [{"state": "the surface before the step", "is": "a minimum", "lengths_Å": {"Si46–Si45": 2.34}, "stiff_vibrations_per_cm": [2143, 2145, 2150], "bonded_neighbours_Å": {"Si45": "Si46 2.34, Si54 2.35, Si48 2.35, Si30 2.35", "Si46": "H64 1.49, Si45 2.34, Si37 2.35, Si43 2.35"}, "loewdin_charges_e": {"Si45": 0.02, "Si46": 0.15, "mean of all atoms": 0.04}, "gap_eV": {"r²SCAN+rVV10": 1.42, "HSE06-D3(BJ)": 1.85}, "band_edges_from_the_vacuum_eV": {"r²SCAN+rVV10": {"highest_filled": -5.04, "lowest_empty": -3.62}, "HSE06-D3(BJ)": {"highest_filled": -5.27, "lowest_empty": -3.43}}, "dipole_e_Å": 0.0}, {"state": "the arriving gas", "is": "a molecule of CF₂", "bonded_neighbours_Å": {"C73": "F75 1.30, F74 1.30"}, "loewdin_charges_e": {"C73": 0.46, "mean of all atoms": 0.06}, "homo_lumo_gap_eV": {"r²SCAN+rVV10": 4.26, "HSE06-D3(BJ)": 5.7}}, {"state": "the adsorbed complex", "is": "a minimum off the path, the lowest that was found with the gas whole, which may lie at another site", "energy_eV": -0.12, "lengths_Å": {"C73–H64": 2.5, "C73–Si46": 3.64}, "stiff_vibrations_per_cm": [2126, 2141, 2144], "bonded_neighbours_Å": {"Si46": "H64 1.50, Si45 2.34, Si43 2.34, Si37 2.35", "H64": "Si46 1.50", "C73": "F74 1.31, F75 1.31"}, "loewdin_charges_e": {"Si46": 0.16, "H64": -0.07, "C73": 0.44, "mean of all atoms": 0.04}, "gap_eV": {"r²SCAN+rVV10": 1.42, "HSE06-D3(BJ)": 1.85}, "dipole_e_Å": 0.07}, {"state": "the path's start", "is": "a minimum", "energy_eV": 0.26, "lengths_Å": {"Si46–C73": 2.69, "Si45–C73": 2.07, "Si46–Si45": 2.44}}, {"state": "the saddle", "is": "a saddle", "energy_eV": 0.32, "lengths_Å": {"Si46–C73": 2.37, "Si45–C73": 1.89, "Si46–Si45": 2.62}, "angles_deg": {"Si45–Si46–C73": 44, "Si46–Si45–C73": 61}, "imaginary_wavenumber_per_cm": 202, "stiff_vibrations_per_cm": [2131, 2148, 2149], "bonded_neighbours_Å": {"Si45": "C73 1.89, Si48 2.34, Si54 2.34, Si30 2.68", "Si46": "H64 1.50, Si43 2.33, Si37 2.33, C73 2.37", "C73": "F74 1.33, F75 1.33, Si45 1.89, Si46 2.37"}, "loewdin_charges_e": {"Si45": 0.32, "Si46": 0.2, "C73": 0.32, "mean of all atoms": 0.04}, "gap_eV": {"r²SCAN+rVV10": 1.42, "HSE06-D3(BJ)": 1.89}, "dipole_e_Å": 0.01}, {"state": "the path's end", "is": "a minimum", "energy_eV": -1.23, "lengths_Å": {"Si46–C73": 1.87, "Si45–C73": 1.97, "Si46–Si45": 3.25}, "stiff_vibrations_per_cm": [2156, 2174, 2176], "bonded_neighbours_Å": {"Si45": "C73 1.97, Si54 2.32, Si48 2.32, Si30 2.43", "Si46": "H64 1.49, C73 1.87, Si37 2.31, Si43 2.31", "C73": "F74 1.39, F75 1.39, Si46 1.87, Si45 1.97"}, "loewdin_charges_e": {"Si45": 0.22, "Si46": 0.43, "C73": 0.17, "mean of all atoms": 0.04}, "gap_eV": {"r²SCAN+rVV10": 1.5, "HSE06-D3(BJ)": 1.92}, "dipole_e_Å": -0.2}]}, "structures": {"about": "Positions in Å of the reacting groups and the atoms that hold them, with the vacuum along +z. The minima and saddles are r²SCAN+rVV10's. The slab is periodic in its plane, so two bonded atoms may be printed a cell apart.", "the path's start": "Si30 3.85 2.25 11.65; Si37 5.81 5.54 13.70; Si43 1.88 5.54 13.70; Si45 3.84 2.19 14.33; Si46 3.85 4.62 14.56; Si48 5.87 1.03 14.60; Si54 1.82 1.03 14.60; H64 3.85 5.07 15.99; C73 3.84 2.61 16.35; F74 4.89 2.98 17.04; F75 2.78 3.00 17.03", "the saddle": "Si30 3.84 2.27 11.64; Si37 5.82 5.54 13.70; Si43 1.87 5.54 13.70; Si45 3.84 2.12 14.32; Si46 3.85 4.72 14.61; Si48 5.89 1.00 14.61; Si54 1.80 1.00 14.61; H64 3.85 5.32 15.98; C73 3.84 2.84 16.06; F74 4.92 3.16 16.79; F75 2.77 3.16 16.79", "the path's end": "Si30 3.84 2.27 11.56; Si37 5.82 5.59 13.72; Si43 1.87 5.59 13.72; Si45 3.84 2.03 13.97; Si46 3.84 5.16 14.83; Si48 5.83 0.96 14.56; Si54 1.86 0.96 14.56; H64 3.85 6.00 16.06; C73 3.84 3.38 15.40; F74 4.94 3.16 16.23; F75 2.74 3.16 16.23"}, "run_times": ["search for the step's paths with the learned potential PET-MAD and D3(BJ) (75 atoms): 277 s on 16 vCPUs (AMD EPYC).", "starts for a second search with the learned potential PET-MAD and D3(BJ) (75 atoms): 136 s on 8 vCPUs (AMD EPYC).", "searches for saddles and their ends with a learned potential, and not DFT (75 atoms): 5 s on one shared H100.", "single points on a second search's paths with the learned potential PET-MAD and D3(BJ) (75 atoms): 39 s on 4 vCPUs (AMD EPYC).", "r²SCAN+rVV10 relaxation, with the learned potential PET-MAD choosing the steps, 5 runs (72 to 75 atoms): 25 to 75 s each on 16 vCPUs (AMD EPYC).", "r²SCAN+rVV10 single point, with a search for lower electronic states, 8 runs (72 to 75 atoms): 52 to 133 s each on 16 vCPUs (AMD EPYC).", "r²SCAN+rVV10 relaxation of a molecule in the DFT code, with the learned potential PET-MAD choosing the steps (3 atoms): 23 s on 8 vCPUs (AMD EPYC).", "r²SCAN+rVV10 single point of a molecule in the DFT code, with a search for lower electronic states (3 atoms): 26 s on 8 vCPUs (AMD EPYC).", "r²SCAN+rVV10 search for saddles and their ends in the DFT code, with the learned potential PET-MAD choosing the steps (75 atoms): 384 s on 16 vCPUs (AMD EPYC).", "search for the lowest product with the learned potential PET-MAD and D3(BJ) (75 atoms): 184 s on 16 vCPUs (AMD EPYC).", "first guesses at the step's saddles with the learned potential PET-MAD and D3(BJ) (75 atoms): 110 s on 16 vCPUs (Intel Xeon).", "relaxations with a learned potential, and not DFT (75 atoms): 7 s on one shared H100.", "checks of the proposed structures with the learned potential PET-MAD and D3(BJ) (75 atoms): 13 s on 8 vCPUs (AMD EPYC).", "rev-vdW-DF2 single point of a molecule in the DFT code, with a search for lower electronic states (3 atoms): 15 s on 8 vCPUs (AMD EPYC).", "RPBE single point of a molecule in the DFT code, with a search for lower electronic states (3 atoms): 8 s on 8 vCPUs (AMD EPYC).", "HSE06-D3(BJ) single point of a molecule in the DFT code, with a search for lower electronic states (3 atoms): 16 s on 8 vCPUs (AMD EPYC).", "ωB97M-V single point of a molecule in the DFT code, with a search for lower electronic states (3 atoms): 32 s on 8 vCPUs (AMD EPYC).", "rev-vdW-DF2 single point, with a search for lower electronic states (72 atoms): 31 s on 16 vCPUs (AMD EPYC).", "RPBE single point, with a search for lower electronic states (72 atoms): 23 s on 16 vCPUs (AMD EPYC).", "HSE06-D3(BJ) single point, with a search for lower electronic states (72 atoms): 13 s on one H200.", "ωB97M-V single point, with a search for lower electronic states (72 atoms): 43 s on one H200.", "rev-vdW-DF2 single points on 3 structures in the DFT code, with a search for lower electronic states (75 atoms): 194 s on 16 vCPUs (AMD EPYC).", "RPBE single points on 3 structures in the DFT code, with a search for lower electronic states (75 atoms): 144 s on 16 vCPUs (AMD EPYC).", "HSE06-D3(BJ) single points on 3 structures in the DFT code, with a search for lower electronic states (75 atoms): 48 s on one H200.", "ωB97M-V single points on 3 structures in the DFT code, with a search for lower electronic states (75 atoms): 116 s on one H200.", "r²SCAN+rVV10 force constants by finite differences in the DFT code, 4 runs (72 to 75 atoms): 410 to 694 s each on 16 vCPUs (AMD EPYC).", "r²SCAN+rVV10 force constants by finite differences in the DFT code (3 atoms): 42 s on 8 vCPUs (AMD EPYC).", "single points of a molecule or a capped cluster in HSE06-D3(BJ), ωB97M-V, r²SCAN+rVV10, in a triple-zeta basis, in the DFT code, 5 runs (3 to 26 atoms): 3 to 48 s each on 8 vCPUs (AMD EPYC).", "CCSD(T) of a molecule or a capped cluster in a triple-zeta basis, with MP2 in a quadruple-zeta one, in the DFT code (23 atoms): 163 s on 16 vCPUs (AMD EPYC).", "CCSD(T) of a molecule or a capped cluster in a triple-zeta basis, with MP2 in a quadruple-zeta one, in the DFT code (3 atoms): 6 s on 8 vCPUs (AMD EPYC).", "CCSD(T) of a molecule or a capped cluster in a triple-zeta basis, with MP2 in a quadruple-zeta one, in the DFT code, 3 runs (26 atoms): 108 to 232 s each on 32 vCPUs (AMD EPYC)."]}